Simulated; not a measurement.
{"formula": "Ba2IrPd3Sb4", "space_group": "P-4m2", "property": "electric field gradients and quadrupole couplings", "method": {"name": "r²SCAN", "program": "our DFT code", "known_error": "These runs use's own PAW data, which differ from the ground state's."}, "notes": ["The gradients are for atoms at rest. Vzz is the tensor's principal value of largest size. A coupling is the size of eQVzz/h, for the isotope's tabulated quadrupole moment Q (Stone, IAEA, INDC(NDS)-0833, 2021). A site's number counts its element's sites in the structure's order.", "Spin–orbit coupling is left out, which can move the gradients at and beside Ir and Sb. In our tests it moved some heavy elements' by next to nothing, and Bi's in Bi₂Se₃ by over half."], "caution": "Some of these results are doubtful; see the notes after them.", "values": {"sites": {"Ba": {"Vzz_1e21_V_per_m2": -1.13, "asymmetry": 0.83, "isotope": "137Ba", "quadrupole_coupling_size_MHz": 6.44, "highest_NQR_line_MHz": 3.58}, "Ir": {"Vzz_1e21_V_per_m2": 2.24, "asymmetry": 0.0, "Vzz_axis": "along c", "isotope": "191Ir", "quadrupole_coupling_size_MHz": 44.1, "highest_NQR_line_MHz": 22.1}, "Pd1": {"Vzz_1e21_V_per_m2": 3.1, "asymmetry": 0.0, "isotope": "105Pd", "quadrupole_coupling_size_MHz": 49.6, "highest_NQR_line_MHz": 14.9}, "Pd2": {"Vzz_1e21_V_per_m2": -1.05, "asymmetry": 0.12, "isotope": "105Pd", "quadrupole_coupling_size_MHz": 16.7, "highest_NQR_line_MHz": 4.99}, "Sb1": {"Vzz_1e21_V_per_m2": -25.7, "asymmetry": 0.0, "isotope": "121Sb", "quadrupole_coupling_size_MHz": 338, "highest_NQR_line_MHz": 101}, "Sb2": {"Vzz_1e21_V_per_m2": -26.2, "asymmetry": 0.0, "isotope": "121Sb", "quadrupole_coupling_size_MHz": 344, "highest_NQR_line_MHz": 103}, "Sb3": {"Vzz_1e21_V_per_m2": -0.76, "asymmetry": 0.95, "isotope": "121Sb", "quadrupole_coupling_size_MHz": 9.98, "highest_NQR_line_MHz": 2.66}}}, "structure": {"cell": {"a": 4.751, "c": 10.766}, "sites": [["Ba", "2g", 0, 0.5, 0.2468], ["Ir", "1a", 0, 0, 0], ["Pd", "1b", 0.5, 0.5, 0], ["Pd", "2g", 0, 0.5, 0.6264], ["Sb", "1c", 0.5, 0.5, 0.5], ["Sb", "1d", 0, 0, 0.5], ["Sb", "2g", 0, 0.5, 0.8824]], "relaxed_in": "r²SCAN", "starting_structure": "a calculated one from the Alexandria database"}, "ground_state": {"method": "r²SCAN", "program": "our DFT code", "energy_above_hull_meV_per_atom": 42, "magnetic_order": "none"}, "notes_on_the_results": {"notes": ["By Löwdin's projections in our DFT code, Ir's d orbitals hold 8.25 electrons, and dxy + dx²−y² − (dxz + dyz)/2 − dz² is −0.14, with z along the axis of Vzz. These counts move charge from anions to cations, so they compare only between sites with like neighbours, and to about 0.03 electron. A positive imbalance makes Vzz more positive, but uneven p orbitals, which aren't counted, often outweigh it.", "The gradient at Pd1 and Pd2 is what is left of large parts that cancel. In our repeats of gradients over 0.3 × 10²¹ V/m² that passed our other checks, our DFT code's and VASP's sizes differed by over a quarter at 3 of 36 sites of Pd.", "The gradient at Ir is less sure than the known error says.", "At Ba, Pd1, Pd2, Sb1, Sb2 and Sb3, a coarser mesh of k-points may change the gradient by up to a quarter, or by 0.04 × 10²¹ V/m² where it is small.", "Where the asymmetry is near 1, Vzz's sign and axis say little."]}, "run_times": {"this_property": ["Our DFT code, r²SCAN single point with electric field gradients (10 atoms, 1,620 k-points): 3.3 min on 4 vCPUs (Intel Xeon).", "Our DFT code, r²SCAN single point with electric field gradients on a coarser k-mesh as a check (10 atoms, 768 k-points): 3.7 min on 4 vCPUs (Intel Xeon).", "Our DFT code, r²SCAN single point (10 atoms, 384 k-points): 52 s on 4 vCPUs (AMD EPYC).", "Together these used 31 vCPU-minutes."]}}